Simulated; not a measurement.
{"formula": "FrRb2Br3", "space_group": "P-3m1", "property": "relaxed structure and formation energy", "method": {"name": "r²SCAN+rVV10", "program": "dft", "known_error": "On compounds with a large volume per atom in our tests, it missed measured formation enthalpies by 0.06 eV per atom and volumes by 1.7% on average."}, "notes": ["A learned potential took the relaxation's first steps, and DFT finished it. No distortion of lower symmetry was looked for, except any that an order of spins or orbitals brings, so the crystal may be unstable against one.", "The values with spin–orbit coupling rest on a further run, with no atom moved. All the others leave it out.", "The hull is built from a list of measured and predicted phases of these elements, in the same method. Most of those were relaxed by a learned potential and then loosely by DFT, which in a few left the potential's cell as it was.", "A label such as Br1 counts that element's sites, in the structure's order.", "The formation energy is relative to bcc Fr (a calculated form, as the solid has never been made), bcc Rb and solid Br₂.", "Rough estimates, from structures that learned potentials relaxed, put some other structures of this formula higher, and DFT didn't calculate them.", "Nearly all the compounds of Fr from which the hull is built are copies of like elements' compounds, so a missing competing phase is likelier than usual.", "Francium has no stable isotope, so this crystal is radioactive.", "The gap of a halide in r²SCAN+rVV10 is typically 25 to 35% too narrow, by our tests.", "With spin–orbit coupling a gap in r²SCAN+rVV10 is usually too narrow, so it needn't be nearer the real one than the gap without."], "structure": {"cell": {"a": 4.935, "c": 12.275}, "sites": [["Fr", "1a", 0, 0, 0], ["Rb", "2d", "1/3", "2/3", 0.3431], ["Br", "1b", 0, 0, 0.5], ["Br", "2d", "1/3", "2/3", 0.8135]], "relaxed_in": "r²SCAN+rVV10", "before_relaxation": {"source": "a guess, made by putting other elements into another crystal's structure, with its cell estimated from like compounds, by learned potentials and a fit to DFT's volumes", "space_group": "P-3m1", "cell": {"a": 5.022, "c": 12.417}, "sites": [["Fr", "1a", 0, 0, 0], ["Rb", "2d", "1/3", "2/3", 0.3392], ["Br", "1b", 0, 0, 0.5], ["Br", "2d", "1/3", "2/3", 0.8203]]}}, "values": {"formation_energy_eV_per_atom": -1.963, "energy_above_hull_meV_per_atom": 24, "band_gap_eV": 4.6, "gap_is_direct": true, "least_direct_gap_eV": 4.6, "density_g_per_cm3": 4.06, "volume_Å3_per_atom": 43.16, "magnetic_order": "none", "formation_energy_with_spin_orbit_eV_per_atom": -1.961, "band_gap_with_spin_orbit_eV": 4.43, "least_direct_gap_with_spin_orbit_eV": 4.43, "dimensions_of_bonding": 3, "is_polar": false, "nearest_neighbours_Å": {"Rb–Br": 3.44, "Fr–Br": 3.66}, "neighbours": {"Fr": "6 Br at 3.66 Å [FrBr₆ octahedron, angles 85 to 95°]", "Rb": "6 Br at 3.44 Å [RbBr₆ octahedron]", "Br1": "6 Rb at 3.44 Å", "Br2": "3 Rb at 3.44 Å and 3 Fr at 3.66 Å"}, "lowest_mixture_of_other_formulas": [{"formula": "RbBr", "space_group": "Pm-3m", "share_of_atoms": 0.667, "formation_energy_eV_per_atom": -1.985, "structure_is_from": "the Materials Project"}, {"formula": "FrBr", "space_group": "Pm-3m", "share_of_atoms": 0.333, "formation_energy_eV_per_atom": -1.992, "structure_is_by_analogy": true}], "energy_above_that_mixture_meV_per_atom": 24}, "notes_on_the_results": {"notes": ["The RbBr in the mixture lies 3 meV per atom below its usual form, which is in space group Fm-3m (COD 9009737).", "The relaxed crystal is itself among the listed phases, one built by analogy with a form of CsRb₂Br₃.", "No moments survive from a start with parallel spins.", "The band gap is direct, at Γ."]}, "run_times": {"relaxation_and_ground_state": ["The learned potential PET-MAD, first guess at the structure, which DFT may not use (6 atoms): 13 s on 4 vCPUs (AMD EPYC).", "r²SCAN+rVV10 single point, 2 runs (6 atoms): 16 s (36 k-points) and 43 s (50 k-points, spin-polarised) on 4 vCPUs (Intel Xeon).", "r²SCAN+rVV10 relaxation (6 atoms, 50 k-points, 7 steps): 83 s on 4 vCPUs (Intel Xeon).", "r²SCAN+rVV10 relaxation (6 atoms, 144 k-points, 2 steps): 7 s on 16 vCPUs (AMD EPYC).", "r²SCAN+rVV10 single point with band energies, 2 runs (6 atoms, 50 k-points): 13 s (bands at 3 k-points) and 23 s (bands at 51 k-points) on 4 vCPUs (Intel Xeon).", "r²SCAN+rVV10+SOC single point with band energies (6 atoms, 36 k-points, bands at 7 k-points): 56 s on 4 vCPUs (Intel Xeon).", "r²SCAN+rVV10+SOC single point with band energies (6 atoms, 36 k-points, with a search for the band edges over many further k-points): 84 s on 16 vCPUs (Intel Xeon).", "Together these used 41 vCPU-minutes."]}}